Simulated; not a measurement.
{"formula": "La2Pt3Si", "space_group": "Pmm2", "property": "electric field gradients and quadrupole couplings", "method": {"name": "r²SCAN", "program": "dft", "known_error": "These runs use's own PAW data, which differ from the ground state's."}, "notes": ["The gradients are for atoms at rest. Vzz is the tensor's principal value of largest size. A coupling is the size of eQVzz/h, for the isotope's tabulated quadrupole moment Q (Stone, IAEA, INDC(NDS)-0833, 2021). A site's number counts its element's sites in the structure's order.", "Spin–orbit coupling is left out, which can move the gradients at and beside Pt. In our tests it moved some heavy elements' by next to nothing, and Bi's in Bi₂Se₃ by over half."], "caution": "Some of these results are doubtful; see the notes after them.", "structure": {"cell": {"a": 4.043, "b": 4.273, "c": 7.782}, "sites": [["La", "1a", 0, 0, 0], ["La", "1b", 0, 0.5, 0.4827], ["Pt", "1c", 0.5, 0, 0.3322], ["Pt", "1c", 0.5, 0, 0.6794], ["Pt", "1d", 0.5, 0.5, 0.117], ["Si", "1d", 0.5, 0.5, 0.8122]], "relaxed_in": "r²SCAN", "starting_structure": "a calculated one from the Alexandria database"}, "values": {"sites": {"La1": {"Vzz_1e21_V_per_m2": -8.53, "asymmetry": 0.04, "isotope": "139La", "quadrupole_coupling_size_MHz": 42.5, "highest_NQR_line_MHz": 9.11}, "La2": {"Vzz_1e21_V_per_m2": -8.32, "asymmetry": 0.09, "isotope": "139La", "quadrupole_coupling_size_MHz": 41.4, "highest_NQR_line_MHz": 8.87}, "Pt1": {"Vzz_1e21_V_per_m2": 33.7, "asymmetry": 0.12, "Vzz_axis": "along a"}, "Pt2": {"Vzz_1e21_V_per_m2": 36.5, "asymmetry": 0.4, "Vzz_axis": "along a"}, "Pt3": {"Vzz_1e21_V_per_m2": 36.1, "asymmetry": 0.84, "Vzz_axis": "along a"}, "Si": {"Vzz_1e21_V_per_m2": 4.66, "asymmetry": 0.17}}}, "ground_state": {"method": "r²SCAN", "program": "dft", "energy_above_hull_meV_per_atom": 39, "magnetic_order": "none"}, "notes_on_the_results": {"notes": ["By Löwdin's projections in the DFT code, Pt1's d orbitals hold 9.08 electrons, and dxy + dx²−y² − (dxz + dyz)/2 − dz² is −0.06, with z along the axis of Vzz; Pt2's d orbitals hold 9.01 electrons, and dxy + dx²−y² − (dxz + dyz)/2 − dz² is −0.11, with z along the axis of Vzz; Pt3's d orbitals hold 9.01 electrons, and dxy + dx²−y² − (dxz + dyz)/2 − dz² is −0.09, with z along the axis of Vzz. These counts move charge from anions to cations, so they compare only between sites with like neighbours, and to about 0.03 electron. A positive imbalance makes Vzz more positive, but uneven p orbitals, which aren't counted, often outweigh it.", "The gradient at Pt1, Pt2 and Pt3 is what is left of large parts that cancel.", "At La1, La2 and Si, a coarser mesh of k-points may change the gradient by up to a quarter, or by 0.04 × 10²¹ V/m² where it is small.", "We haven't compared a gradient at Pt1, Pt2 and Pt3 with measurement, so the known error doesn't cover it.", "Where the asymmetry is near 1, Vzz's sign and axis say little."]}, "run_times": {"this_property": ["r²SCAN single point with electric field gradients (6 atoms, 2,940 k-points): 2.8 min on 4 vCPUs (Intel Xeon).", "r²SCAN single point with electric field gradients on a coarser k-mesh as a check (6 atoms, 1,452 k-points): 68 s on 4 vCPUs (Intel Xeon).", "r²SCAN single point (6 atoms, 700 k-points): 49 s on 4 vCPUs (AMD EPYC).", "Together these used 19 vCPU-minutes."]}}